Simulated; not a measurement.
{"formula": "HgCdSe2", "space_group": "Cm", "property": "quasiparticle band gap", "method": {"name": "G₀W₀ from HSE06, without phonons or spin–orbit coupling, but for the values that name the coupling", "program": "dft", "known_error": "In our tests on six crystals whose gaps in r²SCAN are too narrow to start from, G₀W₀ from HSE06 without spin–orbit coupling was 0.1 to 0.5 eV wider than the measured gap."}, "notes": ["For the gap with spin–orbit coupling, each band edge is moved as the coupling moves it in r²SCAN.", "The DFT code gives the quasiparticle levels, and our own scripts extrapolate them in plane waves and k-points and interpolate them onto a denser mesh of k-points."], "values": {"band_gap_eV": 0.85, "gap_type": "direct", "valence_top_at": "Γ", "conduction_bottom_at": "Γ", "least_direct_gap_eV": 0.85, "numerical_error_eV": 0.07, "quasiparticle_weight_at_valence_top": 0.74, "quasiparticle_weight_at_conduction_bottom": 0.77, "gap_between_the_same_states_in_HSE06_eV": 0.64, "gap_between_the_same_states_with_bare_exchange_eV": 5.5, "band_gap_with_spin_orbit_eV": 0.76, "least_direct_gap_with_spin_orbit_eV": 0.76}, "structure": {"cell": {"a": 14.368, "b": 4.334, "c": 7.486, "beta": 100.07}, "sites": [["Hg", "2a", 0, 0, 0], ["Hg", "2a", 0.2498, 0, 0.747], ["Cd", "2a", 0.5001, 0, 0.4979], ["Cd", "2a", 0.7504, 0, 0.2469], ["Se", "2a", 0.1885, 0, 0.0624], ["Se", "2a", 0.4379, 0, 0.8098], ["Se", "2a", 0.6865, 0, 0.5573], ["Se", "2a", 0.9371, 0, 0.3139]], "relaxed_in": "r²SCAN+rVV10", "starting_structure": "a calculated one from the Alexandria database"}, "ground_state": {"method": "r²SCAN+rVV10", "program": "dft", "energy_above_hull_meV_per_atom": 17, "band_gap_eV": 0.14, "band_gap_with_spin_orbit_eV": 0.0, "magnetic_order": "none"}, "notes_on_the_results": {"notes": ["On 72 k-points, with the screening and the empty bands cut off at 100 eV, G₀W₀'s gap is an unconverged 0.71 eV. Extrapolating the mesh, from 30 and 72 points, changes that by +0.06 eV. Extrapolating the basis, by runs with harder PAW files and cutoffs of up to 260 eV on a coarser mesh, and by a remainder that is fitted to higher cutoffs in small cells, changes it by +0.08 eV. The numerical error is about ±0.07 eV, mostly from the k-mesh.", "With the coupling, r²SCAN's least direct gap is 0.09 eV. Its bands are taken not to be inverted, since the states on the gap's two sides don't exchange their weights on the elements."]}, "run_times": {"this_property": ["G₀W₀@HSE06 quasiparticle energies with their ground state, 2 runs (8 atoms, 593 bands, 100 eV screening cutoff): 51 s (4 k-points) and 3.2 min (12 k-points) on 4 vCPUs (Intel Xeon).", "G₀W₀@HSE06 quasiparticle energies with their ground state, 4 runs (8 atoms): from 38 s (4 k-points, 633 bands, 105 eV screening cutoff) to 2.0 min (4 k-points, 2,257 bands, 260 eV screening cutoff) on 16 vCPUs (Intel Xeon), summing to 5.5 min.", "G₀W₀@HSE06 quasiparticle energies with their ground state (8 atoms, 72 k-points, 593 bands, 100 eV screening cutoff): 2.2 min on 60 vCPUs (Intel Xeon).", "r²SCAN+rVV10 single point with band energies, 3 runs (8 atoms, 120 k-points): from 24 s (bands at 1 k-point) to 37 s (bands at 11 k-points) on 4 vCPUs (Intel Xeon), summing to 88 s.", "r²SCAN single point, 2 runs (8 atoms): 14 s (48 k-points) and 32 s (200 k-points) on 4 vCPUs (AMD EPYC).", "r²SCAN single point with band energies (8 atoms, 120 k-points, bands at 174 k-points): 20 s on 16 vCPUs (AMD EPYC).", "r²SCAN single point with band energies, 2 runs (8 atoms, 120 k-points, bands at 5 k-points): 21 to 23 s each on 4 vCPUs (AMD EPYC).", "r²SCAN+SOC single point with band energies, 2 runs (8 atoms, 72 k-points): 37 s (with a search for the band edges over many further k-points) and 42 s (bands at 8 k-points) on 16 vCPUs (Intel Xeon).", "r²SCAN single point with band energies, 2 runs (8 atoms): 23 s (72 k-points, bands at 8 k-points) and 32 s (120 k-points, bands at 1 k-point) on 4 vCPUs (Intel Xeon).", "Together these used 4.6 vCPU-hours."]}}